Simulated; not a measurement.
{"formula": "C8H10Br3Cu2NO2", "space_group": "P-1", "property": "Bader charges", "method": {"name": "r²SCAN+rVV10, with Bader's analysis of the density", "program": "our DFT code", "known_error": "In our tests on over 100 crystals, our DFT code's and VASP's mean charges of an element differed by 0.01 e in the median, and by about 0.3 e at most, in perchlorates, where our DFT code's match a calculation with all the electrons."}, "notes": ["Sites are numbered by element in the order of the structure's list, and are given only where an element's atoms differ by 0.05 e or more.", "A Bader charge is not an oxidation state: in a salt it's usually smaller, and in an alloy it also counts how the atoms share the space.", "Our own script averages the atoms' charges, and gives any maximum of the density on a bond between two like atoms of a non-metal or metalloid to those atoms.", "The remaining notes are on the crystal's structure and ground state.", "r²SCAN binds monovalent Cu in halides too weakly against divalent Cu and the metal, by 0.3 to 0.5 eV for each Cu atom in our tests against measurement. So it makes the real CuCl, CuBr and CuI unstable, and halides with less Cu too stable.", "r²SCAN+rVV10 puts Cu's and Ag's filled d levels too high, so such a compound's gap is typically 0.6 to 1.1 eV too narrow, and can close."], "values": {"mean_charges_e": {"N": -1.34, "H": 0.11, "Cu": 0.48, "C": 0.42, "O": -1.19, "Br": -0.57}, "charges_of_unlike_sites_e": {"H1": 0.15, "H2": 0.15, "H3": 0.19, "H4": 0.13, "H5": 0.06, "H6": 0.08, "H7": 0.08, "H8": 0.09, "H9": 0.09, "H10": 0.1, "C1": 0.47, "C2": 0.03, "C3": 0.47, "C4": 0.04, "C5": 0.0, "C6": 0.27, "C7": 0.39, "C8": 1.69, "O1": -1.15, "O2": -1.23}, "mean_basin_volumes_Å3": {"N": 10.9, "H": 5.9, "Cu": 14.7, "C": 9.4, "O": 15.1, "Br": 35.5}}, "structure": {"cell": {"a": 7.763, "b": 8.517, "c": 10.116, "alpha": 86.56, "beta": 71.36, "gamma": 79.53}, "sites": [["N", "2i", 0.1463, 0.0196, 0.2588], ["H", "2i", 0.0763, 0.8715, 0.1364], ["H", "2i", 0.1291, 0.7133, 0.5039], ["H", "2i", 0.2035, 0.1767, 0.3807], ["H", "2i", 0.2624, 0.0324, 0.7568], ["H", "2i", 0.2691, 0.2775, 0.6446], ["H", "2i", 0.2932, 0.427, 0.5123], ["H", "2i", 0.3398, 0.4577, 0.6714], ["H", "2i", 0.3807, 0.8521, 0.2569], ["H", "2i", 0.3646, 0.9147, 0.0903], ["H", "2i", 0.4236, 0.0468, 0.1943], ["Cu", "2i", 0.0577, 0.585, 0.068], ["Cu", "2i", 0.3642, 0.4354, 0.0674], ["C", "2i", 0.0215, 0.9608, 0.2179], ["C", "2i", 0.0907, 0.8064, 0.5814], ["C", "2i", 0.0939, 0.1349, 0.3559], ["C", "2i", 0.164, 0.9854, 0.722], ["C", "2i", 0.222, 0.8682, 0.6195], ["C", "2i", 0.3432, 0.9545, 0.1954], ["C", "2i", 0.3459, 0.3712, 0.5947], ["C", "2i", 0.4239, 0.8109, 0.5572], ["O", "2i", 0.4604, 0.6954, 0.465], ["O", "2i", 0.4605, 0.1345, 0.4118], ["Br", "2i", 0.1275, 0.5449, 0.2852], ["Br", "2i", 0.2047, 0.2624, 0.9718], ["Br", "2i", 0.3493, 0.6817, 0.9004]], "relaxed_in": "r²SCAN+rVV10", "starting_structure": "a measured one from the Crystallography Open Database"}, "ground_state": {"method": "r²SCAN+rVV10", "program": "our DFT code", "energy_above_hull_meV_per_atom": 188, "magnetic_order": "none"}, "notes_on_the_results": {"notes": ["The remaining notes are on the crystal's structure and ground state.", "Its volume ends 7% smaller than in the measured structure from which it began. The calculation leaves out thermal and zero-point expansion."]}, "run_times": {"this_property": ["Our DFT code, r²SCAN+rVV10 single point with Bader charges (52 atoms, 75 k-points): 50 s on 16 vCPUs (AMD EPYC)."]}}